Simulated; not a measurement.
{"stack_from_the_bottom_up": "Al(111) | 4 atomic planes of TiN(001) | Al(111)", "subject": "The electrical resistance and the adhesion of a thin crystalline layer between two conductors, as at the floor of a via in a chip's wiring.", "series": ["Conductors on both sides of 4 atomic planes of TiN(001) (what changes is the conductor, and with it the match of the lattices)", "Liners between two crystals of Al(111) (what changes is the liner, which is one sheet, a film of about 1 nm, or a few such films)"], "method": {"structure": "Plane-wave PAW r²SCAN in our DFT code, at 0 K, with a smooth cutoff centred on 510 eV and no spin–orbit coupling. The slab has 196 atoms and 85 Å², with vacuum beyond it and a dipole correction. Its crystals share one plane lattice, at which each bulk was relaxed along the normal. Each lead's outer planes keep that bulk's spacing, and the upper ones move as one block. The rest was relaxed with 10 k-points in the plane and 0.2 eV of Gaussian smearing, without spin.", "search": "The learned potentials PET-MAD-XS and PET-MAD proposed forms, in 720 relaxations and short anneals. Those varied each crystal's translation and twin, and the number of each lead's atoms at its face (by whole formula units), which come from or go to its bulk. 2 of 2 independent searches ended within 0.01 J/m² of PET-MAD's lowest. r²SCAN relaxed 7 forms, and the lowest that kept both leads' crystals whole is given. The faces, their terminations and orientation, and the repeat were chosen, and not searched. The interfaces were kept sharp, so mixing and reaction weren't tried.", "resistance": "Landauer transmission at zero bias between two semi-infinite perfect crystals, from plane-wave PAW DFT in our DFT code, in r²SCAN, PBEsol and LAK (the meta-GGA of Lebeda, Aschebrock and Kümmel), all on one structure. The junction's potential comes from a slab of 316 atoms, with about 15 Å or more of each crystal, k-points that span 38 Å or more, a Gaussian smearing of 0.1 eV and no search for lower electronic states. Each crystal's potential comes from a bulk run of its own. The plane waves fade out smoothly around 510 eV in r²SCAN, 480 eV in PBEsol and 570 eV in LAK. The conductance per area, G, is averaged over the electrons' energies at 300 K, with the atoms at rest, and is summed over 66 inequivalent k-points in r²SCAN, on a fixed mesh of 16×8. With G₁ and G₂ the perfect crystals' ballistic conductances, the specific resistance is 1/G − (1/G₁ + 1/G₂)/2, a formula that takes the arriving electrons' directions to be randomised. 1 fΩ m² is 10⁻¹⁵ Ω m².", "adhesion": "The work of adhesion parts two materials. A bare lead is left with a perfect, pure face, for which any atoms come from or go to its bulk, and a film stays on its other side. The stack has the same layers from both ends, so only its upper side was parted. Each half keeps the stack's plane lattice, and was shaken and relaxed by r²SCAN, with no search for reconstructions. The energies are single points with 20 k-points and 0.15 eV of smearing, extrapolated to none, each with a search for lower electronic states, which tries other magnetic orders in r²SCAN only. PBEsol and RPBE use r²SCAN's structures, scaled evenly to their own mean volume of the two leads."}, "checks_and_errors": {"resistance": "This method missed its lab check. On sharp joins of 27 pairs of elemental metals, the main method differed from the resistances measured in cold, mostly sputtered multilayers by a factor of 1.8 on average, with 16 too high, and several off by over threefold. A magnet counted by a quarter of the sum of its two spins' resistances. Without the 4 pairs that mix most in those samples the mean factor was 1.6. Where two pairs' measurements differ by over 75%, it ordered them rightly 83% of the time. Through a layer of h-BN it was many orders of magnitude under the one measurement, whose transferred sheet may not have been in clean contact. We found no usable measurement for a conducting liner, a residue or a compound's join. As a second code, SIESTA with TBtrans repeated 88 of our smaller junctions in PBEsol, on the same structures and by the same formula. Of those, 53 had a liner or residue, and 81 were drawn at random. It gave no result on 2 more. It hadn't finished 2 more. Our DFT code's whole resistance differed from SIESTA's by a median 1.9%, and by at most 17%.", "adhesion": "Works of adhesion missed our lab check, on 12 similar pairs, nearly all with Cu. Clean cells at 0 K differed from the measurements, most of which were made hot, by 99% of their size on average (10 too high).", "our_tests_of_these_stacks": "In 12 stacks, longer leads with refined k-points moved the resistance by under 4%, but by 9% through graphene. In eight, denser k-points moved the work by under 1%. Relaxing 4 Å more of each lead moved the work by up to 3%, and the resistance by up to 4% in six joins and by 5, 9 and 21% through three crystalline films. In 11 such stacks drawn at random, a search of twice the effort from another seed found a form over 0.01 J/m² lower once, by 0.08 J/m². The match matters more: Mo(001) | TiN(001) | Mo(001) had about three times the resistance and twice the adhesion with Mo[100] along TiN[110], atom for atom, as with their cube axes aligned, at 8:9 cells.", "limits": "The film has no vacancies or grain boundaries, and its atoms are at rest, so it lacks a real film's own resistivity, and its resistance needn't rise with its thickness. A real liner is often amorphous, off its formula or oxidised. A small repeat has no widely spaced misfit dislocations, and fixes the crystals' orientation and strain."}, "layers_in_r²SCAN": {"lower Al": {"crystal": "fcc", "surface_cells": 12, "principal_strains_in_the_plane_percent": [2.0, 0.6], "strain_along_the_normal_percent": -1.0}, "TiN": {"crystal": "rock salt", "surface_cells": 10, "principal_strains_in_the_plane_percent": [-1.3, -3.7], "height_from_its_lowest_atom_to_its_highest_A": 6.47, "mean_and_largest_distance_of_an_atom_from_its_crystal's_site_A": [0.02, 0.04], "least_angle_between_its_closest_rows_of_metal_atoms_and_those_of_the_crystal_below_deg": 0}, "upper Al": {"crystal": "fcc", "surface_cells": 12, "principal_strains_in_the_plane_percent": [2.0, 0.6], "strain_along_the_normal_percent": -1.0, "least_angle_between_its_closest_rows_of_metal_atoms_and_those_of_the_crystal_below_deg": 0, "orientation": "the lower lead's"}, "atoms_added_to_the_lower_and_the_upper_lead's_perfect_face": [-2, -2]}, "resistance": {"by_method": {"r²SCAN": {"specific_resistance_fOhm_m2": 1.8, "conductance_per_fOhm_m2": 0.3933, "perfect_crystal's_ballistic_conductance_per_fOhm_m2": 1.36, "percent_of_channels_reflected": 71.0, "change_in_the_resistance_on_every_other_k_point_percent": 1.1}, "PBEsol": {"specific_resistance_fOhm_m2": 1.75, "conductance_per_fOhm_m2": 0.4076, "perfect_crystal's_ballistic_conductance_per_fOhm_m2": 1.43, "percent_of_channels_reflected": 71.4, "change_in_the_resistance_on_every_other_k_point_percent": -0.5}, "LAK": {"specific_resistance_fOhm_m2": 1.79, "conductance_per_fOhm_m2": 0.3934, "perfect_crystal's_ballistic_conductance_per_fOhm_m2": 1.33, "percent_of_channels_reflected": 70.5, "change_in_the_resistance_on_every_other_k_point_percent": 1.9}}, "range_across_methods_as_percent_of_their_mean": 3.0, "what_it_adds_to_a_via_of_10_by_10_nm_in_r²SCAN_ohm": 18.0}, "adhesion": {"TiN | upper Al": {"work_of_adhesion_J_m2": {"r²SCAN": 0.92, "PBEsol": 1.26, "RPBE": 0.61}, "work_functions_of_the_parted_faces_in_r²SCAN_eV": {"lower half": 2.76, "upper half": 4.13}}}, "other_low_forms": [{"r²SCAN_energy_over_the_given_form_J_m2": 0.005, "r²SCAN_specific_resistance_fOhm_m2": 1.85}], "with_copper_for_comparison": {"Cu(111) | 4 atomic planes of TiN(001) | Cu(111)": {"specific_resistance_fOhm_m2": {"r²SCAN": 2.28, "PBEsol": 2.24, "LAK": 2.31}, "work_of_adhesion_J_m2": {"r²SCAN": 1.35, "PBEsol": 1.46, "RPBE": 0.74}}}, "bonds_and_charges_in_r²SCAN": {"lower Al | TiN": {"spacing_of_the_two_first_layers_A": 2.06, "their_ranges_of_heights_A": [0.11, 0.06], "pairs_of_the_two_materials": {"Al-N": {"shortest_A": 2.02, "within_2.3_A": {"per_nm2": 11.7, "mean_A": 2.07}}, "Al-Ti": {"shortest_A": 2.85, "within_3.19_A": {"per_nm2": 47.0, "mean_A": 2.92}}}, "atoms_at_the_interface": {"lower Al": {"Al": {"atoms": 10, "mean_bader_charge_e": 0.35}}, "TiN": {"Ti": {"atoms": 10, "mean_bader_charge_e": 1.68}, "N": {"atoms": 10, "mean_bader_charge_e": -2.07}}}}, "TiN | upper Al": {"spacing_of_the_two_first_layers_A": 2.06, "their_ranges_of_heights_A": [0.06, 0.12], "pairs_of_the_two_materials": {"N-Al": {"shortest_A": 2.02, "within_2.3_A": {"per_nm2": 11.7, "mean_A": 2.07}}, "Ti-Al": {"shortest_A": 2.86, "within_3.19_A": {"per_nm2": 47.0, "mean_A": 2.92}}}, "atoms_at_the_interface": {"TiN": {"Ti": {"atoms": 10, "mean_bader_charge_e": 1.68}, "N": {"atoms": 10, "mean_bader_charge_e": -2.07}}, "upper Al": {"Al": {"atoms": 10, "mean_bader_charge_e": 0.35}}}}, "the leads' deeper relaxed planes": {"lower Al": {"Al": {"atoms": 24, "mean_bader_charge_e": 0.01}}, "upper Al": {"Al": {"atoms": 24, "mean_bader_charge_e": 0.01}}}, "net_bader_charge_e_per_nm2": {"lower Al": 4.5, "TiN": -9.0, "upper Al": 4.5}}, "structure": {"about": "The relaxed slab. Its first 24 atoms and its next 24 are perfect crystal, which the lower and the upper lead continue.", "cell_A": [[5.7613, 0.0, 0.0], [0.0, 14.7725, 0.0], [0.0, 0.0, 43.0]], "atoms_A": [["Al", 1.46, 9.141, 8.784], ["Al", 0.019, 11.603, 8.784], ["Al", 4.34, 14.065, 8.784], ["Al", 2.9, 1.755, 8.784], ["Al", 1.46, 4.217, 8.784], ["Al", 0.019, 6.679, 8.784], ["Al", 4.34, 9.141, 8.784], ["Al", 2.9, 11.603, 8.784], ["Al", 1.46, 14.065, 8.784], ["Al", 0.019, 1.755, 8.784], ["Al", 4.34, 4.217, 8.784], ["Al", 2.9, 6.679, 8.784], ["Al", 0.019, 9.957, 6.5], ["Al", 4.34, 12.419, 6.5], ["Al", 2.9, 0.108, 6.5], ["Al", 1.46, 2.571, 6.5], ["Al", 0.019, 5.033, 6.5], ["Al", 4.34, 7.495, 6.5], ["Al", 2.9, 9.957, 6.5], ["Al", 1.46, 12.419, 6.5], ["Al", 0.019, 0.108, 6.5], ["Al", 4.34, 2.571, 6.5], ["Al", 2.9, 5.033, 6.5], ["Al", 1.46, 7.495, 6.5], ["Al", 4.321, 9.106, 33.362], ["Al", 2.88, 11.568, 33.362], ["Al", 1.44, 14.03, 33.362], ["Al", 0.0, 1.72, 33.362], ["Al", 4.321, 4.182, 33.362], ["Al", 2.88, 6.644, 33.362], ["Al", 1.44, 9.106, 33.362], ["Al", 0.0, 11.568, 33.362], ["Al", 4.321, 14.03, 33.362], ["Al", 2.88, 1.72, 33.362], ["Al", 1.44, 4.182, 33.362], ["Al", 0.0, 6.644, 33.362], ["Al", 0.0, 8.29, 35.645], ["Al", 4.321, 10.752, 35.645], ["Al", 2.88, 13.214, 35.645], ["Al", 1.44, 0.904, 35.645], ["Al", 0.0, 3.366, 35.645], ["Al", 4.321, 5.828, 35.645], ["Al", 2.88, 8.29, 35.645], ["Al", 1.44, 10.752, 35.645], ["Al", 0.0, 13.214, 35.645], ["Al", 4.321, 0.904, 35.645], ["Al", 2.88, 3.366, 35.645], ["Al", 1.44, 5.828, 35.645], ["Ti", 2.861, 1.272, 17.872], ["Ti", 5.742, 1.272, 17.872], ["Ti", 2.862, 13.097, 17.883], ["Ti", 5.742, 13.097, 17.883], ["Ti", 2.861, 10.144, 17.839], ["Ti", 5.742, 10.144, 17.839], ["Ti", 2.862, 7.196, 17.892], ["Ti", 5.742, 7.196, 17.892], ["Ti", 2.861, 4.247, 17.869], ["Ti", 5.742, 4.247, 17.869], ["N", 4.302, 14.573, 17.849], ["N", 1.421, 14.573, 17.849], ["N", 4.302, 11.627, 17.896], ["N", 1.421, 11.627, 17.896], ["N", 4.302, 8.662, 17.878], ["N", 1.421, 8.662, 17.878], ["N", 4.302, 5.721, 17.843], ["N", 1.421, 5.721, 17.843], ["N", 4.301, 2.758, 17.894], ["N", 1.421, 2.758, 17.894], ["Ti", 4.301, 14.575, 19.971], ["Ti", 1.421, 14.575, 19.971], ["Ti", 4.302, 11.618, 19.98], ["Ti", 1.421, 11.618, 19.98], ["Ti", 4.302, 8.672, 19.986], ["Ti", 1.421, 8.672, 19.986], ["Ti", 4.302, 5.717, 19.964], ["Ti", 1.421, 5.717, 19.964], ["Ti", 4.302, 2.76, 19.976], ["Ti", 1.421, 2.76, 19.976], ["N", 5.742, 13.099, 19.998], ["N", 2.861, 13.099, 19.998], ["N", 5.742, 10.146, 19.992], ["N", 2.861, 10.146, 19.992], ["N", 5.742, 7.191, 19.998], ["N", 2.861, 7.191, 19.998], ["N", 5.742, 4.238, 19.989], ["N", 2.861, 4.238, 19.989], ["N", 5.742, 1.281, 19.993], ["N", 2.861, 1.281, 19.993], ["Ti", 5.742, 13.101, 22.169], ["Ti", 2.861, 13.101, 22.169], ["Ti", 5.742, 10.143, 22.181], ["Ti", 2.861, 10.143, 22.181], ["Ti", 5.742, 7.187, 22.159], ["Ti", 2.862, 7.187, 22.159], ["Ti", 5.742, 4.241, 22.164], ["Ti", 2.861, 4.241, 22.164], ["Ti", 5.742, 1.285, 22.171], ["Ti", 2.861, 1.285, 22.171], ["N", 1.421, 11.622, 22.156], ["N", 4.302, 11.622, 22.156], ["N", 1.421, 8.669, 22.147], ["N", 4.302, 8.669, 22.147], ["N", 1.421, 5.713, 22.153], ["N", 4.302, 5.713, 22.153], ["N", 1.421, 2.761, 22.146], ["N", 4.302, 2.761, 22.146], ["N", 1.421, 14.579, 22.15], ["N", 4.302, 14.579, 22.15], ["Ti", 1.42, 11.613, 24.274], ["Ti", 4.301, 11.613, 24.274], ["Ti", 1.422, 8.664, 24.252], ["Ti", 4.302, 8.664, 24.252], ["Ti", 1.42, 5.714, 24.305], ["Ti", 4.301, 5.714, 24.305], ["Ti", 1.421, 2.762, 24.26], ["Ti", 4.302, 2.762, 24.26], ["Ti", 1.421, 14.589, 24.274], ["Ti", 4.301, 14.589, 24.274], ["N", 2.862, 10.139, 24.305], ["N", 5.742, 10.139, 24.305], ["N", 2.861, 7.197, 24.265], ["N", 5.742, 7.197, 24.265], ["N", 2.861, 4.233, 24.251], ["N", 5.741, 4.233, 24.251], ["N", 2.861, 1.288, 24.294], ["N", 5.742, 1.288, 24.294], ["N", 2.861, 13.101, 24.249], ["N", 5.742, 13.101, 24.249], ["Al", 5.737, 13.097, 26.268], ["Al", 5.747, 1.346, 26.384], ["Al", 2.86, 4.281, 26.314], ["Al", 5.744, 7.155, 26.337], ["Al", 5.746, 10.073, 26.385], ["Al", 2.857, 13.097, 26.268], ["Al", 2.866, 1.346, 26.384], ["Al", 5.74, 4.281, 26.314], ["Al", 2.863, 7.155, 26.337], ["Al", 2.865, 10.073, 26.385], ["Al", 1.442, 10.745, 28.741], ["Al", 0.005, 13.196, 28.897], ["Al", 4.321, 0.847, 28.779], ["Al", 2.882, 3.291, 28.805], ["Al", 1.441, 5.788, 28.58], ["Al", 0.0, 8.302, 28.791], ["Al", 4.322, 10.745, 28.741], ["Al", 2.886, 13.196, 28.897], ["Al", 1.441, 0.847, 28.779], ["Al", 0.002, 3.291, 28.805], ["Al", 4.322, 5.788, 28.58], ["Al", 2.88, 8.302, 28.791], ["Al", 2.88, 9.915, 31.073], ["Al", 1.443, 12.359, 31.12], ["Al", -0.001, 0.088, 31.108], ["Al", 4.321, 2.527, 31.095], ["Al", 2.879, 5.004, 31.015], ["Al", 1.441, 7.419, 31.049], ["Al", -0.001, 9.915, 31.073], ["Al", 4.323, 12.359, 31.12], ["Al", 2.88, 0.088, 31.108], ["Al", 1.44, 2.527, 31.095], ["Al", -0.002, 5.004, 31.015], ["Al", 4.321, 7.419, 31.049], ["Al", 4.307, 5.782, 15.763], ["Al", 4.295, 2.775, 15.874], ["Al", 1.428, 14.517, 15.761], ["Al", 4.299, 11.572, 15.836], ["Al", 4.304, 8.695, 15.802], ["Al", 1.427, 5.782, 15.763], ["Al", 1.414, 2.775, 15.874], ["Al", 4.308, 14.517, 15.761], ["Al", 1.418, 11.572, 15.836], ["Al", 1.423, 8.695, 15.802], ["Al", 2.891, 5.041, 13.418], ["Al", 4.339, 2.586, 13.25], ["Al", 0.01, 0.167, 13.356], ["Al", 1.453, 12.5, 13.332], ["Al", 2.89, 10.008, 13.556], ["Al", 4.334, 7.493, 13.359], ["Al", 0.01, 5.041, 13.418], ["Al", 1.458, 2.586, 13.25], ["Al", 2.891, 0.167, 13.356], ["Al", 4.334, 12.5, 13.332], ["Al", 0.01, 10.008, 13.556], ["Al", 1.453, 7.493, 13.359], ["Al", 1.456, 5.872, 11.079], ["Al", 2.899, 3.43, 11.029], ["Al", 4.337, 0.927, 11.033], ["Al", 0.018, 13.259, 11.045], ["Al", 1.457, 10.782, 11.126], ["Al", 2.898, 8.367, 11.096], ["Al", 4.337, 5.872, 11.079], ["Al", 0.018, 3.43, 11.029], ["Al", 1.457, 0.927, 11.033], ["Al", 2.898, 13.259, 11.045], ["Al", 4.338, 10.782, 11.126], ["Al", 0.018, 8.367, 11.096]]}, "run_times": ["r²SCAN relaxation of a bulk crystal, in our DFT code, 2 runs (1 to 2 atoms): 4 to 6 s each on 8 vCPUs (AMD EPYC).", "r²SCAN relaxation of the bulk crystals on their common plane lattice, in our DFT code (2 atoms): 50 s on 16 vCPUs (Intel Xeon 6975P-C).", "search for the stack's forms with the learned potentials PET-MAD-XS and PET-MAD, 2 runs (196 atoms): 1,835 to 2,992 s each on 16 vCPUs (AMD EPYC, Intel Xeon).", "r²SCAN relaxation of the stack, in our DFT code, 7 runs (194 to 197 atoms): 23 to 38 s each on one H100.", "r²SCAN single point of a strained bulk crystal, in our DFT code (1 atoms): 14 s on 16 vCPUs (AMD EPYC 9R45).", "r²SCAN single point, in our DFT code, 3 runs (138 to 196 atoms): 60 to 65 s each on one H100.", "r²SCAN relaxation of one of the parted halves, in our DFT code (138 atoms): 25 s on one H100.", "PBEsol relaxation of a bulk crystal, in our DFT code (1 atoms): 5 s on 8 vCPUs (AMD EPYC).", "PBEsol single point, in our DFT code, 2 runs (138 to 196 atoms): 28 to 43 s each on one H100.", "RPBE relaxation of a bulk crystal, in our DFT code (1 atoms): 5 s on 8 vCPUs (AMD EPYC).", "RPBE single point, in our DFT code, 2 runs (138 to 196 atoms): 28 to 41 s each on one H100.", "r²SCAN relaxation of one of the parted halves, in our DFT code (60 atoms): 45 s on 16 vCPUs (AMD EPYC 9755).", "r²SCAN single point, in our DFT code (60 atoms): 331 s on 16 vCPUs (Intel Xeon 6975P-C).", "PBEsol single point, in our DFT code (60 atoms): 169 s on 16 vCPUs (Intel Xeon).", "RPBE single point, in our DFT code (60 atoms): 285 s on 16 vCPUs (Intel Xeon 6975P-C).", "PBEsol single point of a strained bulk crystal, in our DFT code (1 atoms): 29 s on 16 vCPUs (AMD EPYC 9755).", "RPBE single point of a strained bulk crystal, in our DFT code (1 atoms): 49 s on 16 vCPUs (Intel Xeon 6975P-C).", "r²SCAN transmission in our DFT code, 2 runs (316 atoms): 107 to 108 s each on one H100.", "PBEsol transmission in our DFT code (316 atoms): 115 s on one H100.", "LAK transmission in our DFT code (316 atoms): 136 s on one H100."]}